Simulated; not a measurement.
{"material": "amorphous SiO₂/largely crystalline HfO₂ with an oxide layer of 50% In and 50% Zr", "family": "dipole layers between amorphous silica and largely crystalline hafnia", "design": {"dopant": "Zr", "codopant": "In", "share": 50}, "added_cations_1e14_per_cm2": {"In": 3.63, "Zr": 3.63}, "method": "Learned potentials made this structure. NEP89 quenched the two films, and PET-MAD relaxed them, and then, with every mass set to 25 u, melted the middle of the stack at 5000 K, held it at 3200 K for 4.5 ps, cooled it to 1400 K in 9 ps and then to 100 K, and relaxed it. r²SCAN at 500 eV (PAW, Γ point, dipole correction) then relaxed it for up to 12 steps, towards 0.12 eV/Å. Atoms tagged 0 stayed where the potentials put them, and those tagged 2 moved as one body. The undoped stacks' and crystalline oxides' values were calculated beforehand in the DFT code, with the same PAW files. A threshold shift is the vacuum step of a blank, which is the same stack with a layer of HfO₂, less this stack's.", "check_against_measurements": "This method missed its check: for six elements, differences between mean shifts were 0.32 V off, where 0.25 was allowed and predicting no change gives 0.44. That supports a large change's direction, and not its size. The other quantities are unchecked. No measured shift was compared for In. No measured shift was compared for Zr.", "limits": "There is no silicon channel, gate metal or fixed charge, and the layer was put at the interface by hand. The potentials have no explicit long-range electrostatics. PET-MAD's energies favour large dipoles more than r²SCAN's do, so it probably exaggerates differences between layers. The slab's free faces can set its gap. The melt's height is fixed by an assumed volume for each oxide, which the added thickness mostly repeats.", "note": "This is one small glass. Its step scatters from glass to glass by 0.6 to 1.2 V, depending on the layer, so only the mean of many is a prediction. A state's shares are as the DFT code divides it among the atoms, and another division would give other shares.", "zero_of_the_shifts": "The blank only adds HfO₂ to HfO₂, which should shift nothing, yet its vacuum step lies 0.26 ± 0.05 V from that of the stack with no layer, for an unknown cause. So the zero of these shifts is unsure by about that much, and those from the blank were mostly more negative than the measured ones. This layer's mean shift is negative from the blank and positive from the stack with no layer, so the calculation doesn't show which way it moves a threshold.", "threshold_shift_of_all_cells_V": {"mean": -0.121, "standard_error": 0.066, "cells": 128, "mean_from_the_stack_with_no_layer": 0.144}, "r2SCAN": {"vacuum_step_hafnia_less_silica_eV": -0.663, "slab_gap_eV": 3.224, "highest_filled_state_shares": {"O": 0.95, "Si": 0.0, "Hf": 0.05, "In": 0.0, "Zr": 0.0}, "lowest_empty_state_shares": {"O": 0.52, "Si": 0.03, "Hf": 0.03, "In": 0.35, "Zr": 0.08}, "threshold_shift_V": -0.626, "largest_force_left_eV_per_angstrom": 0.083, "dopants": {"In": {"effective_coordination_number": 4.89, "oxygen_bond_angstrom": 2.115, "share_of_its_oxygens_on_Si": 0.22, "share_of_its_oxygens_on_Hf": 0.67}, "Zr": {"effective_coordination_number": 4.97, "oxygen_bond_angstrom": 2.072, "share_of_its_oxygens_on_Si": 0.47, "share_of_its_oxygens_on_Hf": 0.35}}, "Si_O_Si_bridges": 42, "oxygens_on_one_Si": 12, "O_O_bonds": 0}, "structure_from_the_learned_potentials": {"cell_angstrom": [10.5, 10.5, 29.0], "elements": "O O O Si O Si Si Si Si O O O Si O O Si O O Si O Si O O Si O Si O Si O Si O O O O O Si O O Si O Si O O O O O O Si O O O O O O O Si O Si Si Si Si O Si O O O O O Si O O O O Hf O Hf Hf O O O O O O O O O Hf Hf O O O Hf O Hf O O O O Hf O Hf O O O Hf O Hf Hf O O O O Hf Hf Hf O Hf Hf O Hf O O O Hf Hf Hf O O O Hf O Hf O O O O O O O O Hf O O O In Zr O Zr In In O O O Zr O O O Zr O O O O O O O In", "tags": "1010011110010111110000110000100011111101010100100001000111101011010101002212212212222111212111222221221121112122122111121111221212211121211112221111111111111111111111", "positions_angstrom": [[3.294, 5.526, 9.746], [8.64, 5.703, 7.545], [2.444, 9.89, 9.112], [5.654, 4.928, 6.735], [6.681, 10.021, 8.845], [5.976, 0.975, 9.136], [0.94, 4.527, 12.28], [4.353, 6.539, 10.439], [1.823, 4.926, 9.289], [6.353, 4.644, 8.182], [8.553, 8.902, 7.427], [10.432, 2.713, 15.229], [1.719, 0.686, 8.526], [7.269, 4.018, 12.887], [1.853, 7.838, 10.509], [10.242, 0.55, 10.653], [4.609, 0.756, 10.044], [9.341, 1.723, 11.253], [2.967, 1.622, 5.957], [2.766, 3.223, 5.646], [8.082, 9.222, 8.924], [2.188, 3.916, 8.015], [7.794, 7.747, 9.645], [1.736, 10.125, 12.936], [8.873, 7.211, 5.398], [7.969, 4.474, 8.392], [9.904, 9.843, 5.386], [2.728, 4.519, 6.6], [5.819, 9.966, 14.994], [0.227, 0.651, 5.927], [0.451, 7.987, 6.768], [4.494, 1.259, 5.464], [4.455, 4.812, 13.429], [9.264, 10.023, 9.78], [8.172, 5.0, 9.948], [2.842, 8.388, 9.316], [0.959, 1.297, 9.818], [7.917, 1.585, 13.699], [8.563, 2.838, 6.004], [3.102, 0.322, 12.305], [8.208, 5.837, 5.974], [6.854, 2.03, 9.969], [2.876, 1.287, 7.551], [3.907, 2.772, 11.694], [8.455, 3.114, 7.618], [5.592, 3.574, 5.87], [10.016, 4.134, 12.865], [9.53, 8.482, 6.214], [0.432, 0.506, 7.543], [6.58, 5.996, 5.927], [1.726, 0.815, 5.265], [3.785, 6.852, 11.948], [4.114, 5.325, 6.861], [0.811, 6.047, 8.554], [7.326, 1.817, 5.589], [2.216, 7.33, 12.008], [5.741, 1.139, 12.372], [4.284, 1.186, 11.575], [5.522, 8.51, 15.685], [1.43, 6.865, 7.302], [3.716, 3.428, 13.183], [1.761, 5.754, 6.151], [7.476, 6.427, 10.54], [1.174, 4.294, 10.651], [8.563, 4.352, 5.318], [5.85, 5.992, 10.566], [5.712, 1.647, 7.702], [4.364, 8.02, 9.752], [5.797, 2.002, 6.132], [0.512, 10.275, 11.874], [2.737, 7.598, 7.932], [9.898, 2.016, 5.623], [8.275, 3.04, 21.922], [9.749, 10.039, 23.306], [4.125, 2.343, 14.345], [9.75, 3.039, 23.306], [1.911, 8.289, 22.203], [4.526, 8.354, 19.466], [0.545, 4.787, 23.674], [3.024, 6.539, 21.919], [9.62, 8.567, 19.487], [5.746, 6.541, 21.725], [8.604, 1.29, 23.735], [3.352, 4.789, 23.733], [8.273, 6.542, 21.923], [3.522, 4.672, 16.01], [5.27, 2.833, 19.666], [5.598, 6.436, 19.524], [0.544, 8.29, 23.677], [5.163, 7.18, 14.681], [5.744, 10.039, 21.725], [5.665, 10.02, 19.666], [4.063, 3.184, 18.032], [10.472, 6.682, 19.671], [0.498, 3.038, 21.718], [5.793, 1.289, 23.682], [3.027, 3.039, 21.918], [8.604, 8.291, 23.735], [4.498, 3.038, 23.309], [1.465, 7.902, 15.93], [7.162, 1.29, 22.21], [3.351, 1.29, 23.732], [6.994, 8.147, 19.827], [1.27, 0.027, 14.444], [7.163, 4.79, 22.209], [8.963, 6.607, 18.033], [8.199, 8.631, 17.917], [0.414, 10.218, 19.582], [0.495, 10.038, 21.72], [4.316, 4.884, 19.846], [0.496, 6.54, 21.72], [8.605, 4.792, 23.734], [10.27, 6.494, 16.375], [7.16, 8.291, 22.212], [1.914, 4.788, 22.203], [6.932, 10.281, 18.09], [2.831, 4.757, 18.436], [0.504, 9.696, 16.13], [6.883, 4.9, 20.161], [4.495, 10.039, 23.31], [1.591, 8.298, 20.027], [4.434, 1.027, 19.578], [1.69, 4.623, 20.071], [1.635, 3.525, 15.656], [1.912, 1.29, 22.202], [9.749, 6.54, 23.306], [3.562, 6.526, 17.696], [5.793, 4.788, 23.679], [9.3, 3.031, 18.032], [4.496, 6.538, 23.309], [5.748, 3.038, 21.724], [8.171, 1.413, 18.495], [1.288, 6.113, 12.501], [1.248, 5.422, 15.387], [3.351, 8.289, 23.731], [4.013, 8.587, 16.336], [0.544, 1.29, 23.674], [6.686, 2.882, 18.2], [9.585, 1.282, 19.89], [1.409, 3.422, 17.643], [0.29, 3.065, 19.549], [3.023, 10.04, 21.919], [8.273, 10.04, 21.922], [5.792, 8.289, 23.684], [5.451, 3.976, 16.664], [7.572, 2.356, 11.794], [7.685, 6.734, 12.107], [3.185, 6.687, 15.665], [8.069, 4.693, 18.44], [2.866, 8.423, 18.304], [1.011, 6.26, 18.027], [6.925, 1.306, 20.152], [6.772, 2.967, 15.476], [8.784, 3.576, 14.466], [9.681, 4.818, 19.878], [1.558, 9.95, 17.809], [6.227, 5.599, 17.753], [6.038, 1.347, 14.429], [2.097, 8.524, 13.075], [9.48, 8.36, 16.15], [1.565, 1.367, 20.053], [9.512, 10.443, 17.596], [8.914, 5.209, 15.584], [2.062, 3.693, 13.275], [6.724, 8.094, 16.646], [6.144, 5.873, 13.139]]}, "structure_after_r2SCAN": {"cell_angstrom": [10.5, 10.5, 29.0], "elements": "O O O Si O Si Si Si Si O O O Si O O Si O O Si O Si O O Si O Si O Si O Si O O O O O Si O O Si O Si O O O O O O Si O O O O O O O Si O Si Si Si Si O Si O O O O O Si O O O O Hf O Hf Hf O O O O O O O O O Hf Hf O O O Hf O Hf O O O O Hf O Hf O O O Hf O Hf Hf O O O O Hf Hf Hf O Hf Hf O Hf O O O Hf Hf Hf O O O Hf O Hf O O O O O O O O Hf O O O In Zr O Zr In In O O O Zr O O O Zr O O O O O O O In", "tags": "1010011110010111110000110000100011111101010100100001000111101011010101002212212212222111212111222221221121112122122111121111221212211121211112221111111111111111111111", "positions_angstrom": [[3.32, 5.523, 9.743], [8.64, 5.703, 7.545], [2.438, 9.883, 9.092], [5.654, 4.928, 6.735], [6.681, 10.021, 8.845], [5.993, 0.973, 9.122], [0.99, 4.51, 12.236], [4.372, 6.544, 10.451], [1.845, 4.933, 9.279], [6.353, 4.644, 8.182], [8.553, 8.902, 7.427], [10.624, 2.657, 15.126], [1.719, 0.686, 8.526], [7.375, 3.995, 12.879], [1.847, 7.835, 10.479], [10.259, 0.547, 10.626], [4.629, 0.708, 9.994], [9.396, 1.752, 11.203], [2.967, 1.622, 5.957], [2.766, 3.223, 5.646], [8.082, 9.222, 8.924], [2.188, 3.916, 8.015], [7.805, 7.75, 9.624], [1.775, 10.117, 12.862], [8.873, 7.211, 5.398], [7.969, 4.474, 8.392], [9.904, 9.843, 5.386], [2.728, 4.519, 6.6], [5.976, 9.9, 14.838], [0.227, 0.651, 5.927], [0.451, 7.987, 6.768], [4.494, 1.259, 5.464], [4.587, 4.779, 13.203], [9.266, 10.025, 9.769], [8.182, 4.992, 9.939], [2.854, 8.388, 9.31], [0.98, 1.306, 9.811], [7.985, 1.522, 13.591], [8.563, 2.838, 6.004], [3.145, 0.277, 12.224], [8.208, 5.837, 5.974], [6.877, 2.033, 9.937], [2.876, 1.287, 7.551], [3.932, 2.725, 11.584], [8.455, 3.114, 7.618], [5.592, 3.574, 5.87], [10.082, 4.085, 12.823], [9.53, 8.482, 6.214], [0.432, 0.506, 7.543], [6.58, 5.996, 5.927], [1.726, 0.815, 5.265], [3.768, 6.863, 11.939], [4.114, 5.325, 6.861], [0.811, 6.047, 8.554], [7.326, 1.817, 5.589], [2.202, 7.323, 11.972], [5.782, 1.124, 12.303], [4.325, 1.15, 11.516], [5.682, 8.465, 15.56], [1.43, 6.865, 7.302], [3.804, 3.417, 13.056], [1.761, 5.754, 6.151], [7.514, 6.433, 10.526], [1.197, 4.273, 10.616], [8.563, 4.352, 5.318], [5.882, 6.028, 10.578], [5.712, 1.647, 7.702], [4.37, 8.021, 9.755], [5.797, 2.002, 6.132], [0.529, 10.256, 11.83], [2.737, 7.598, 7.932], [9.898, 2.016, 5.623], [8.513, 3.031, 21.757], [9.986, 10.03, 23.141], [4.195, 2.342, 14.238], [9.988, 3.03, 23.141], [2.149, 8.28, 22.038], [4.745, 8.342, 19.281], [0.782, 4.778, 23.509], [3.262, 6.53, 21.754], [9.839, 8.58, 19.308], [5.983, 6.532, 21.56], [8.841, 1.282, 23.57], [3.59, 4.78, 23.568], [8.511, 6.534, 21.757], [3.71, 4.652, 15.83], [5.491, 2.826, 19.517], [5.833, 6.432, 19.383], [0.782, 8.281, 23.512], [5.33, 7.12, 14.58], [5.982, 10.031, 21.56], [5.864, 10.021, 19.508], [4.265, 3.176, 17.892], [10.661, 6.676, 19.535], [0.736, 3.03, 21.553], [6.03, 1.28, 23.516], [3.264, 3.031, 21.753], [8.842, 8.283, 23.57], [4.736, 3.029, 23.144], [1.617, 7.868, 15.822], [7.399, 1.282, 22.045], [3.589, 1.281, 23.567], [7.218, 8.149, 19.672], [1.375, 0.071, 14.364], [7.401, 4.781, 22.043], [9.145, 6.608, 17.915], [8.38, 8.624, 17.768], [0.639, 10.216, 19.444], [0.733, 10.029, 21.554], [4.529, 4.91, 19.682], [0.734, 6.531, 21.555], [8.842, 4.783, 23.569], [10.445, 6.462, 16.259], [7.397, 8.282, 22.047], [2.151, 4.779, 22.038], [7.121, 10.281, 17.925], [3.032, 4.752, 18.3], [0.638, 9.67, 16.018], [7.111, 4.891, 19.99], [4.733, 10.03, 23.144], [1.81, 8.277, 19.864], [4.646, 1.027, 19.425], [1.907, 4.602, 19.922], [1.838, 3.479, 15.528], [2.15, 1.281, 22.037], [9.987, 6.531, 23.141], [3.715, 6.51, 17.518], [6.031, 4.78, 23.514], [9.511, 3.012, 17.864], [4.734, 6.529, 23.144], [5.985, 3.03, 21.559], [8.38, 1.399, 18.334], [1.28, 6.104, 12.454], [1.416, 5.376, 15.276], [3.589, 8.28, 23.566], [4.161, 8.568, 16.168], [0.781, 1.281, 23.509], [6.896, 2.877, 18.054], [9.799, 1.263, 19.716], [1.623, 3.4, 17.507], [0.501, 3.055, 19.394], [3.261, 10.031, 21.754], [8.51, 10.032, 21.757], [6.029, 8.28, 23.519], [5.627, 3.991, 16.531], [7.632, 2.363, 11.746], [7.8, 6.728, 12.073], [3.321, 6.664, 15.522], [8.282, 4.679, 18.253], [3.067, 8.419, 18.141], [1.184, 6.213, 17.893], [7.142, 1.295, 19.987], [6.912, 2.901, 15.378], [8.937, 3.489, 14.448], [9.889, 4.802, 19.718], [1.744, 9.943, 17.655], [6.426, 5.594, 17.593], [6.12, 1.303, 14.345], [2.091, 8.517, 13.034], [9.636, 8.314, 16.008], [1.786, 1.358, 19.886], [9.678, 10.442, 17.395], [9.064, 5.119, 15.557], [2.157, 3.702, 13.178], [6.872, 8.07, 16.537], [6.318, 5.826, 13.148]]}, "run_times": ["melt and quench of 2 cells with the learned potential PET-MAD, 64 runs (166 atoms): 2,356 to 4,833 s each on 4 vCPUs (AMD EPYC, Intel Xeon).", "r²SCAN relaxation, 128 runs (166 atoms): 92 to 1,070 s each on 16 vCPUs (AMD EPYC, Intel Xeon).", "HSE06 single point, 4 runs (166 atoms): 469 to 972 s each on 16 vCPUs (AMD EPYC, Intel Xeon)."]}